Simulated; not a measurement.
{"formula": "Pb2Ti3O8", "space_group": "C2/m", "property": "point defect", "of": {"defect": "Cl on O's site", "site": ["O", "4i", 0.4022, 0, 0.5365]}, "method": {"name": "r²SCAN+rVV10 supercell at one k-point, searched from several starting structures in PBEsol, relaxed in VASP, given its energies by single points in our DFT code, corrected for its size, and set against HSE06's band edges", "program": "VASP 6.6.1 for the supercells' structures, with our DFT code for their energies, our DFT code for the band edges and the permittivity, and pydefect 0.10.1 for the correction", "known_error": "Twenty donors' levels were 0.15 eV from measured ones on average, but the seven deeper than 0.1 eV were 0.4 off and the worst 1.4; formation energies were 0.5 eV off for Schottky and Frenkel pairs, nearly all in halides, and a like calculation of neutral oxygen vacancies was 0.8 eV off. All those tests but the oxygen vacancies' had VASP's energies for the supercells, and not our DFT code's. The cells weren't relaxed again in our DFT code, which would usually change the energies only slightly."}, "notes": ["Only the nearest neighbours are listed, so longer bonds may be left out. In such a compound of Pb and Ti, HSE06's gap may be too wide as well as too narrow, and the levels' depths err with it. The edges' error also passes into the formation energies of charged states, and of those with a shallow or localised carrier.", "The remaining notes are on the crystal's structure and ground state.", "The gap in r²SCAN+rVV10 is typically 20 to 30% too narrow, by our tests."], "caution": "Some of these results are doubtful; see the notes after them.", "values": {"host_band_gap_eV": 2.81, "stable_charges": [1], "further_charges_may_be_stable": true, "transition_levels": [], "formation_energy_with_fermi_level_at_valence_band_top_eV": {"+1": -0.79}, "formation_energy_with_fermi_level_in_mid_gap_eV": 0.62, "growth_for_these_energies": {"favours_the_defect": "most", "chemical_potentials_from_elements_at_0_K_eV": {"Cl": -2.2, "O": -2.85}, "in_equilibrium_with": ["the phases into which the crystal would decompose, in its place", "elemental Pb", "solid PbTiO₃ from the Materials Project", "solid PbTi₃O₇ from the Materials Project", "solid PbCl₂ from the Materials Project"]}}, "structure": {"cell": {"a": 12.214, "b": 5.999, "c": 5.133, "beta": 109.71}, "sites": [["Pb", "4i", 0.2933, 0, 0.8368], ["Ti", "2a", 0, 0, 0], ["Ti", "4h", 0, 0.2591, 0.5], ["O", "4i", 0.0874, 0, 0.3974], ["O", "4i", 0.4022, 0, 0.5365], ["O", "8j", 0.0905, 0.2273, 0.8908]], "relaxed_in": "r²SCAN+rVV10", "starting_structure": "a calculated one, made by putting other elements into a structure from the Materials Project or the Crystallography Open Database and relaxing it with the learned potential PET-OMat"}, "ground_state": {"method": "r²SCAN+rVV10", "program": "our DFT code", "energy_above_hull_meV_per_atom": 39, "magnetic_order": "none"}, "notes_on_the_results": {"notes": ["Charges from +1 to −1 were calculated, in a supercell of 65 atoms whose images lie 9.7 Å apart. There, at one mean-value k-point, away from Γ, VASP relaxed twelve defect structures with PBEsol, and then, with r²SCAN+rVV10, the best at each charge that the defect held. A relaxation stops, often at its first step in the second functional, once it is predicted to gain under 4 meV more in the first or 8 meV in the second, and that gain is counted. One that runs out of steps may have up to 50 meV left. The size correction (after Kumagai and Oba) uses a static permittivity of 27 to 83 by axis. Of three sites it is on the one that is lowest at a charge of +1, by 0.19 and 0.35 eV in PBEsol. Its other charges were started only there, and on another site its levels may differ.", "Aligned by the mean electrostatic potential, HSE06's valence-band top lies 0.37 eV below r²SCAN+rVV10's, and its conduction-band bottom 0.57 eV above r²SCAN+rVV10's, whose gap is 1.87 eV with the supercell's settings. These values leave out spin–orbit coupling, which narrows the ground state's gap by 0.06 eV. Unless it is said below, a deep level stays put while those edges move, so its depth changes by that edge's shift.", "The formation energies and levels are from single points in our DFT code with r²SCAN+rVV10, at the same k-point, on the structures that VASP relaxed: the perfect cell's and the defect's at a charge of +1, and also as the trapped electron distorts it. The elements' energies are our DFT code's too, as the chemical potentials are. The structures, the spins, the orbitals that decide which states count and the relaxation that follows a capture are VASP's. So are r²SCAN's own gap and band edges above, and the energy by which the perfect crystal traps a carrier, which therefore compares only roughly with the energies here.", "It isn't known whether the defect can turn negative.", "At a charge of +1, it has 2 Ti at 2.59 Å, 1 Pb at 2.72 Å and 4 O at 2.88 to 3.04 Å, where O had 2 Ti at 1.92 Å, 1 Pb at 2.35 Å and 3 O at 2.54 to 2.76 Å, and lies 0.7 Å off the site. At a charge of 0 the defect has the localised electron. 54% of its orbital is on one Ti, with 25% on another Ti nearby. The first Ti's 5 bonds to O, of 1.86 to 2.03 Å, lengthen by between 0.00 and 0.11 Å, and its bond to Cl, of 2.58 Å, shortens by 0.02 Å.", "These energies put the crystal 39 meV per atom above its competing phases of other formulas, so it is taken as level with them, which narrows the chemical potentials' range or fixes them.", "The following capture's numbers are only for information, and aren't settled, since the energy of one of its two charges isn't. At a charge of 0 the defect can capture a hole from the valence-band top, which frees 2.50 eV. The atoms then move, by 1.9 amu^½ Å in mass-weighted distance, and give 0.72 eV to phonons, so the emission peaks at 1.78 eV. Of that relaxation, 0.30 eV is the correction for the cell's size, mostly for the ions' polarisation beyond it. The motion and its forces are only those within the cell. By the forces that set off that motion, the phonons' mean energy is 68 meV, and so the Huang–Rhys factor is 11. That makes the band 0.52 eV wide at half its height in the cold, and 0.56 eV at 300 K. The two states' parabolas cross 1.1 eV up, which is the classical barrier to capture without light. Any error in HSE06's gap passes into these energies.", "At a charge of −1 the extra electrons spread widely from each of the search's usual starting structures that settled in PBEsol, whose conduction band lies too low. So four distorted starting structures were relaxed again at a k-point where that band lies 0.18 eV higher. None gave a settled structure with those electrons localised in the gap. A DX centre isn't ruled out.", "An electron traps itself beside it by 0.34 eV, and in the perfect crystal by 0.34 eV, both by VASP, so the defect hardly binds it, and the energy and levels at a charge of 0 aren't counted.", "These numbers aren't settled, and are only for information. With the Fermi level at the valence-band top, the formation energy came out at 1.71 eV at a charge of 0. A localised carrier's energy is from an orbital of the distorted cell without it, and moves with its band edge from r²SCAN to HSE06. Counted from the valence-band top, the runs put the level (+1/0) at 2.50 eV.", "Cl₂ and O₂ are taken as no richer than at 1000 K and 1 bar, and all else is at 0 K. With the Fermi level less than 0.79 eV above the valence-band top its energy is below zero, so it would form until it had pushed the Fermi level back. The supercell's shape and volume were held, and the strain around this Cl reaches its images, so the formation energies may be too high or too low."]}, "run_times": {"this_property": ["Our DFT code, r²SCAN single point, 2 runs (13 atoms): 8 s (60 k-points) and 14 s (240 k-points) on 4 vCPUs (Intel Xeon 6975P-C).", "Our DFT code, r²SCAN single point with band energies, 3 runs (13 atoms): from 10 s (60 k-points, bands at 10 k-points) to 32 s (60 k-points, bands at 116 k-points) on 4 vCPUs, summing to 56 s.", "Our DFT code, HSE06 single point (13 atoms, 60 k-points): 39 s on 16 vCPUs (AMD EPYC).", "Our DFT code, r²SCAN DFPT Γ-point phonons, permittivity and Born charges with their ground state (13 atoms, 84 k-points, further k-points of its own for the field's response): 1.9 min on 4 vCPUs (Intel Xeon Platinum 8488C).", "pydefect, finite-size charge corrections, 15 runs: 2 to 3 s each on 4 vCPUs (AMD EPYC), summing to 36 s.", "Our DFT code, r²SCAN+rVV10 single point, 3 runs (65 atoms, 1 k-point): from 16 s to 24 s (charged cell) on 4 vCPUs (Intel Xeon), summing to 60 s.", "Our DFT code, r²SCAN+rVV10 single point with band energies, 2 runs (13 atoms, 135 k-points): 10 s (bands at 4 k-points) and 37 s (bands at 15 k-points) on 4 vCPUs (Intel Xeon).", "Its runs, timed or not, include those on the perfect crystal, and any on an element, but not those behind its hull of competing phases."]}}